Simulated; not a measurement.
{"formula": "Ra2ZnBi2", "space_group": "Ibam", "property": "Bader charges", "method": {"name": "r²SCAN+rVV10, with Bader's analysis of the density", "program": "our DFT code", "known_error": "In our tests on over 100 crystals, our DFT code's and VASP's mean charges of an element differed by 0.01 e in the median, and by about 0.3 e at most, in perchlorates, where our DFT code's match a calculation with all the electrons."}, "notes": ["A Bader charge is not an oxidation state: in a salt it's usually smaller, and in an alloy it also counts how the atoms share the space.", "Our own script averages the atoms' charges, and gives any maximum of the density on a bond between two like atoms of a non-metal or metalloid to those atoms.", "The values leave out spin–orbit coupling.", "The remaining notes are on the crystal's structure and ground state.", "Nearly all the compounds of Ra from which the hull is built are copies of like elements' compounds, so a missing competing phase is likelier than usual.", "The ground state's two gaps alone don't show whether spin–orbit coupling has inverted the bands.", "Without spin–orbit coupling, the gap in r²SCAN+rVV10 of a compound of Pb, Bi or Po can be far wider than the real one, as it is in PbTe and Bi₂Te₃.", "With spin–orbit coupling a gap in r²SCAN+rVV10 is usually too narrow, unless the bands are inverted, so it needn't be nearer the real one than the gap without."], "values": {"mean_charges_e": {"Ra": 1.3, "Zn": 0.1, "Bi": -1.35}, "mean_basin_volumes_Å3": {"Ra": 36.5, "Zn": 18.6, "Bi": 53.8}}, "structure": {"cell": {"a": 7.483, "b": 14.729, "c": 7.229}, "sites": [["Ra", "8j", 0.2036, 0.3637, 0], ["Zn", "4a", 0, 0, 0.25], ["Bi", "8j", 0.2026, 0.1101, 0]], "relaxed_in": "r²SCAN+rVV10", "starting_structure": "a guess, made by putting other elements into another crystal's structure, with its cell estimated from like compounds, by learned potentials and a fit to DFT's volumes"}, "ground_state": {"method": "r²SCAN+rVV10", "program": "our DFT code", "energy_above_hull_meV_per_atom": 0, "magnetic_order": "none"}, "run_times": {"this_property": ["Our DFT code, r²SCAN+rVV10 single point with Bader charges (10 atoms, 96 k-points): 99 s on 4 vCPUs (Intel Xeon)."]}}